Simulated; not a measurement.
{"formula": "BaLa2CoS5", "space_group": "I4/mcm", "property": "surface energy and band edges", "of": {"face": "(1 0 1)", "termination": "half a plane of S, with La at 1.13 Å beneath it as cut"}, "method": {"name": "r²SCAN on a slab", "program": "dft", "known_error": "Magnets with a gap are untested, and on ten faces of other crystals ionisation energies were on average 0.8 eV too low in r²SCAN and 0.4 eV off in HSE06, and up to 1.7 and 1.1 too low."}, "notes": ["The slab was started in the crystal's magnetic order, and no other was tried at the face.", "The band edges are the crystal's own, and leave out the face's states in the gap.", "The moments are sizes, for each element's outermost atoms, however deep those lie. Each is within a sphere whose radius is about 0.4 of its atom's shortest bond, so a change in that bond at the face changes the value by that alone.", "The cut leaves half of one plane on each side, and a face that ends in a whole plane can have very different values.", "The cut breaks 11.1 La–S (2.84 to 3.11 Å), 7.9 Ba–S (3.40 to 3.41 Å), 1.6 Co–S (2.26 Å) and 1.6 La–La (3.71 Å) bonds per nm², for the two new faces together.", "The La–La pairs were taken for bonds by their distances alone. Here those atoms are at most weakly bonded to each other, so those pairs are better read as contacts.", "The slab's atoms weren't shaken in DFT, so any distortion that orders the orbitals at the face may have been missed. In our tests with a U on six faces whose ions have a choice of orbitals, shaking lowered two surface energies, by 12 and 23%.", "The slab is bare and stoichiometric. A learned potential (PET-OMat) chose its cut and starting positions, from which r²SCAN relaxed it, with its middle held. A reconstruction may have been missed.", "The remaining notes are on the crystal's structure and ground state.", "r²SCAN can choose the wrong magnetic order, or give one to a crystal that really has none."], "caution": "The crystal's structure or ground state is in some doubt; see the notes after the results.", "values": {"surface_energy_J_per_m2": 0.74, "ionisation_energy_eV": 5.53, "electron_affinity_eV": 4.33, "gap_at_face_eV": 0.83, "filled_surface_states_above_valence_top_eV": 0.36, "tensile_surface_stress_averaged_over_directions_N_per_m": 0.3, "outer_atoms_move_out_from_slab_middle_A": {"S": {"least": -0.32, "greatest": -0.12}}, "moment_within_spheres_of_topmost_atoms_μB": {"Co": 2.27}, "their_moment_within_spheres_in_the_crystal_μB": {"Co": 2.26}}, "structure": {"cell": {"a": 7.985, "c": 13.603}, "sites": [["Ba", "4a", 0, 0, 0.25], ["La", "8h", 0.1643, 0.6643, 0], ["Co", "4b", 0, 0.5, 0.25], ["S", "4c", 0, 0, 0], ["S", "16l", 0.147, 0.647, 0.3624]], "relaxed_in": "r²SCAN", "starting_structure": "a measured one from the Crystallography Open Database", "slab": {"atoms": 108, "thickness_A": 20.7, "surface_cell": {"a": 7.98, "b": 15.77, "gamma": 90.0}}}, "ground_state": {"method": "r²SCAN", "program": "dft", "energy_above_hull_meV_per_atom": 0, "magnetic_order": "antiferromagnetic"}, "notes_on_the_results": {"notes": ["A calculation of the band edges in HSE06 failed.", "Another cut of this face gives 0.79 J/m².", "The remaining notes are on the crystal's structure and ground state.", "Without a U, the gap in r²SCAN of a compound with moments on an open d shell can be several times too narrow."]}, "run_times": {"this_property": ["The learned potential PET-OMat, first guess at the structure, which DFT may not use (18 atoms): 6 s on 4 vCPUs (AMD EPYC).", "The learned potential PET-OMat, screening and relaxations of candidate slabs, 4 runs (at most 96 atoms): from 76 s (1 face) to 4.3 min (12 faces) on 16 vCPUs (AMD EPYC), summing to 8.6 min.", "r²SCAN relaxation in a fixed cell, 6 runs (spin-polarised, cell with vacuum): from 75 s (36 atoms, 9 k-points, 5 steps) to 6.0 min (72 atoms, 6 k-points, 5 steps) on 16 vCPUs (AMD EPYC), summing to 23 min.", "r²SCAN relaxation in a fixed cell, 2 runs (108 atoms, 6 k-points, spin-polarised, cell with vacuum, 5 steps): 5.5 to 6.3 min each on 32 vCPUs (AMD EPYC).", "r²SCAN single point, 15 runs (spin-polarised): from 57 s (36 atoms, 9 k-points, cell with vacuum) to 8.6 min (108 atoms, 8 k-points, cell with vacuum) on 16 vCPUs (AMD EPYC), summing to 45 min.", "r²SCAN single point, 3 runs (18 atoms, spin-polarised): from 57 s (36 k-points) to 89 s (80 k-points) on 4 vCPUs (AMD EPYC), summing to 3.5 min.", "r²SCAN single point with band energies, 4 runs (spin-polarised, cell with vacuum): from 4.7 min (54 atoms, 16 k-points, bands at 20 k-points) to 17 min (108 atoms, 8 k-points, bands at 17 k-points) on 16 vCPUs (AMD EPYC), summing to 43 min.", "r²SCAN single point with band energies (18 atoms, 16 k-points, bands at 1 k-point, spin-polarised): 23 s on 4 vCPUs (AMD EPYC).", "HSE06 single point with band energies (18 atoms, 16 k-points, bands at 5 k-points, spin-polarised): 75 s on 16 vCPUs (AMD EPYC).", "HSE06 single point, out of memory, 3 runs (72 atoms, spin-polarised, cell with vacuum): from 9 s (2 k-points) to 14 s (4 k-points) on 16 vCPUs (AMD EPYC), summing to 35 s.", "HSE06 single point (36 atoms, 9 k-points, spin-polarised, cell with vacuum): 3.1 h on 16 vCPUs (AMD EPYC).", "Together these used 88 vCPU-hours.", "These runs were for 4 cuts of its faces together."]}}